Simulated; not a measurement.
{"formula": "BiIn2S4", "space_group": "P4/nnc", "property": "large polarons", "method": {"name": "r²SCAN+rVV10, by Fröhlich's model and Feynman's solution of it, from the band masses, the Born charges and the vibrations at Γ, with the response to a field in r²SCAN", "program": "dft", "known_error": "In our tests on six simple semiconductors and halides, the electrons' coupling lay within 20% of the value that follows from measurements in five (listed by Devreese, arXiv:cond-mat/0004497) and was half of it in CuCl (whose measured phonon we took from memory), and holes, edges of d or f bands and compounds of Pb, Bi or Po weren't tested."}, "notes": ["Spin–orbit coupling is left out. Where an edge is made of the levels of Bi or In, other than s levels, it can change that carrier's mass severalfold, and the other values change with the mass.", "Masses are in electron masses, at the polar phonons' energy from each band edge, and α is the Fröhlich coupling. The model leaves out short-range forces, which can trap a carrier whatever its α.", "Here k is in the reciprocal vectors of the cell that is given.", "The remaining notes are on the crystal's structure and ground state.", "Without spin–orbit coupling, the gap in r²SCAN+rVV10 of a compound of Pb, Bi or Po can be far wider than the real one, as it is in PbTe and Bi₂Te₃.", "With spin–orbit coupling a gap in r²SCAN+rVV10 is usually too narrow, so it needn't be nearer the real one than the gap without."], "structure": {"origin_choice": 2, "cell": {"a": 7.565, "c": 13.199}, "sites": [["Bi", "4e", 0.25, 0.25, 0.1284], ["In", "4c", 0.25, 0.75, 0.75], ["In", "4d", 0.25, 0.75, 0], ["S", "16k", 0.0797, 0.5724, 0.6256]], "relaxed_in": "r²SCAN+rVV10", "starting_structure": "a guess, made by putting other elements into another crystal's structure, and relaxing or resizing it with learned potentials"}, "values": {"electron_frohlich_coupling": 1.23, "electron_polaron_binding_meV": 36, "electron_polaron_mass_m_e": 0.52, "hole_frohlich_coupling": 2.6, "hole_polaron_binding_meV": 78, "hole_polaron_mass_m_e": 3.7, "mean_longitudinal_polar_phonon_meV": 29}, "ground_state": {"method": "r²SCAN+rVV10", "program": "dft", "energy_above_hull_meV_per_atom": 41, "magnetic_order": "none"}, "notes_on_the_results": {"notes": ["ε∞ is 6.52 and ε₀ is 14.9, and 1/ε∞ − 1/ε₀, as a mean over directions, is 0.0840. The longitudinal polar modes that screen most lie between 21 and 40 meV.", "Electrons, at a point near k = (0.18, 0.18, 0): the conductivity mass is 0.41, and α uses ⟨√m⟩² = 0.42. Summed over the polar modes, α is 1.23, and with a mean phonon of 29 meV the length √(ħ/2mω) is 17.9 Å. The polaron is bound by 35.9 meV, and its mass is 0.52.", "Holes, at A: the conductivity mass is 2.0, and α uses ⟨√m⟩² = 2.0, over 2 bands. Summed over the polar modes, α is 2.60, and with a mean phonon of 29 meV the length √(ħ/2mω) is 8.0 Å. The polaron is bound by 77.6 meV, and its mass is 3.7. With the band's anisotropy, the coupling adds to the polaron's mass, to first order, as α = 3.09 would in a round band. The bands' mixing, which is left out, would make the polaron heavier. By direction and band, the masses run from about 0.76 to 9.4 or more, so one mass stands for them only roughly.", "Each band within 0.12 eV of an edge is calculated out to 0.4 Å⁻¹ from it, and interpolated smoothly between the calculated directions. The conductivity mass is from the carriers' mean squared speed in those bands, by Boltzmann's weights. Their kT is set to two fifths of the phonons' energy, so that a parabolic band's current would be carried at that energy.", "For the coupling and the range of masses, a band is taken as a parabola in each direction, which understates α and the polaron's mass where it flattens further out. Where it doesn't reach the phonons' energy, the parabola is fitted where it comes nearest to that, and is rough. In the coupling, a split-off band counts by its Boltzmann factor at 300 K, or is left out if it's over 0.04 eV away and flat in some direction. A polaron's mass is the conductivity mass times the factor that Feynman's whole solution gives for the ellipsoid that best fits its band."]}, "run_times": {"this_property": ["r²SCAN+rVV10 finite-difference Γ-point phonons with their ground state (28 atoms, 18 k-points): 2.4 min on 16 vCPUs (AMD EPYC).", "r²SCAN DFPT permittivity and Born charges with their ground state (28 atoms, 18 k-points, further k-points of its own for the field's response): 45 s on 16 vCPUs (AMD EPYC).", "r²SCAN+rVV10 single point with band energies, 2 runs (28 atoms, 18 k-points): 22 s (bands at 49 k-points) and 24 s (bands at 91 k-points) on 16 vCPUs (AMD EPYC).", "Together these used 63 vCPU-minutes."]}}